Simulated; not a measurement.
{"molecule": "WBr5", "what": "How tungsten pentabromide ionises, takes up an electron and breaks into ions, in the gas", "formula": "Br5W", "about": "Each species is calculated as one molecule in vacuum, in its lowest form found. Molecules are chosen to fill series, and some have never been made.", "series": ["The ions of MBr5, in the gas", "The ions of WX5, in the gas", "The ions of WCl₅₋ₙBrₙ, in the gas", "The ions of WBrₙ, in the gas", "Ions by the loss of Br from MBr5, in the gas", "Ions by the loss of X from WX5, in the gas", "Ions by the loss of Br from WCl₅₋ₙBrₙ, in the gas", "Ions by the loss of Br from WBrₙ, in the gas"], "method": {"program": "PySCF 2.15.1, with density fitting. Our own code converges most of its orbitals, by direct minimisation, moves the atoms, and does some of its sums in a faster order.", "structures": "Relaxed in ωB97X-D3(BJ) and def2-TZVP (def2-SVP on C and H past 12 atoms), with core potentials beyond Kr, and with diffuse s and p functions for an anion. Differences of its forces gave the harmonic vibrations. Hirshfeld's charges and spins rest on spherical, spin-restricted Hartree–Fock atoms in their ground configurations, with fractional fillings.", "search": "A neutral's shapes, conformers and spins were searched with the learned potential OrbMol-v2, and then with DFT. Each ion was relaxed in its likely spins, first in def2-SVP, from the neutral's structure, from forms that the potential proposed and, with up to 8 atoms, from stretched and bent ones. It's the lowest form that any start reached, even if its bonds changed. Other isomers weren't searched for, and may lie lower.", "energies": "Differences of single points on those structures, with all electrons and scalar relativity (X2C), in x2c-TZVPPall with diffuse s, p and d functions (on H, x2c-TZVPall with a diffuse s). Each electronic state is the lowest found in ωB97X-D3(BJ), and the other methods start from it. Open shells are unrestricted, and so is a singlet where that was found to lower it. The main method is ωB97M-V, whose VV10 term is added after convergence, and B2GP-PLYP is a double hybrid. Each species has the spin that is lowest in ωB97M-V, unless all three other functionals put another lower. PBE0, and r²SCAN more so, tend to spread a hole or an extra electron too widely, which makes such ions too stable. An anion counts only if it holds its electron, in ωB97M-V and at its own structure, since the energy of one that doesn't depends on the basis.", "CCSD(T)": "On BHandHLYP's determinant of the same state, in x2c-QZVPPall with diffuse s to f functions (on H, x2c-TZVPPall with diffuse s and p). The empty orbitals are cut to the natural ones with fillings over about 10⁻⁴, and MP2 adds the rest. The valence is correlated, with the outer core of groups 1 to 12 and the filled d shell of groups 13 and 14. It isn't extrapolated to a complete basis.", "shared_terms": "Every method's value includes the same spin–orbit shift, from two-component X2C with Boettger's screening, in a split-valence basis, with 30% exact and 70% non-collinear Slater exchange, whose spin part is scaled where a transition metal's spin would otherwise change. In tests that scaling itself lowered a state by up to 0.14 eV (2% of an ionisation energy), and which states had it isn't recorded. The shift can also miss much of a degenerate level's lowering, which matters most in small radicals of heavy metals. Adiabatic values and thresholds are for 0 K, with the same unscaled zero-point energies. Vertical ones have none. An affinity is positive where the anion lies below the neutral.", "neutrals_whose_search_was_refined_in_PBE0-D3(BJ)_in_dft": ["WBr5", "WBr4"]}, "checks_against_measurements": ["On 24 measured vertical ionisation energies of transition metals' compounds (d⁰ and d¹⁰ halides and oxides, metallocenes and two carbonyls), ωB97M-V is off by a mean of 0.22 eV (2.3%), which passes the limit of 5% that was set beforehand, as do its trends. It had no case like this one, so this counts as unchecked.", "On 23 measured adiabatic ionisation energies of transition metals' compounds (small oxides, carbonyls, Cp compounds and three monofluorides), ωB97M-V is off by a mean of 0.22 eV (2.9%), which passes the limit of 5% that was set beforehand, as do its trends. It had no case like this one, so this counts as unchecked.", "On 36 measured adiabatic electron affinities of transition metals' compounds (mostly oxides and carbonyls, with only two halides), ωB97M-V is off by a mean of 0.20 eV (9.8%), which passes the limit of 12% that was set beforehand, as do its trends. It had no case like this one, so this counts as unchecked.", "On 14 measured vertical detachment energies (two thirds of them of metal halides' closed-shell anions), ωB97M-V is off by a mean of 0.13 eV (2.7%), but that is too few to judge. It gave no value for 1 more. Its mean signed error is -2.0%, and its largest is 0.22 eV. Its differences between related molecules are 17% off, and 5 of the 5 that are clearly not zero have the right sign. The other methods' mean errors are PBE0-D3(BJ) 11.1% on 14, r²SCAN-D4 15.0% on 14, B2GP-PLYP-D3(BJ) 5.4% on 14, CCSD(T) 1.2% on 14.", "On 16 measured thresholds of dissociative ionisation (of halomethanes, three hydrides and three carbonyls), ωB97M-V is off by a mean of 0.25 eV (2.1%), which passes the limit of 3% that was set beforehand, as do its trends. It had no case like this one, so this counts as unchecked.", "Vertical affinities and the other thresholds have no check of their own."], "check_of_the_search": "120 of these molecules, of up to 25 atoms, were drawn at random and calculated again from other starts, with twice the search. Of 63 main-group ones, 59 kept their ionisation energies and adiabatic affinity within 0.05 eV (about 0.5% of an ionisation energy), and in 1 a value changed by over 0.2 eV or only one search found the ion. Of 57 with a transition metal, 54 kept their ionisation energies and adiabatic affinity within 0.05 eV (about 0.5% of an ionisation energy), and in none a value changed by over 0.2 eV or only one search found the ion.", "check_in_a_second_code": "Psi4 1.11 repeated ωB97M-V's single points for 56 small molecules drawn at random, from its own first guess and with no search for the electronic state. Of 99 adiabatic ionisation energies and affinities, 88 agree within 0.02 eV (about 0.2% of an ionisation energy, or 1% of an affinity), and 9 differ by over 0.1 eV. In 8 of those Psi4's total energies are the higher, as they would be if it stopped in a higher state. The median difference is 0.3 meV. ", "doubts": ["Some of these results are doubtful; see the notes after them."], "ionisation": {"vertical_ionisation_energy": {"eV": {"ωB97M-V": 8.65, "PBE0-D3(BJ)": 8.28, "r²SCAN-D4": 8.02, "B2GP-PLYP-D3(BJ)": 7.98, "CCSD(T)": 8.27}, "agreement": "They agree on its sign, and span 0.67 eV (8% of ωB97M-V's).", "of_which_eV": {"spin–orbit": 0.1}}, "adiabatic_ionisation_energy": {"eV": {"ωB97M-V": 8.56, "PBE0-D3(BJ)": 8.21, "r²SCAN-D4": 8.01, "B2GP-PLYP-D3(BJ)": 7.99, "CCSD(T)": 8.28}, "agreement": "They agree on its sign, and span 0.57 eV (7% of ωB97M-V's).", "of_which_eV": {"zero-point": 0.01, "spin–orbit": 0.09}}, "the_ion's_relaxation_from_the_neutral's_structure_in_ωB97M-V_eV": -0.09, "the_orbital_that_is_emptied_in_ωB97M-V": {"percent_on": {"W 5d": 62, "Br 4p": 36}, "rms_radius_Å": 1.9, "without_that_electron_it_is_a": "singlet"}}, "attachment": {"vertical_electron_affinity": {"eV": {"ωB97M-V": 3.47, "PBE0-D3(BJ)": 3.17, "r²SCAN-D4": 2.97, "B2GP-PLYP-D3(BJ)": 3.04, "CCSD(T)": 3.26}, "agreement": "They agree on its sign, and span 0.50 eV (14% of ωB97M-V's).", "of_which_eV": {"spin–orbit": -0.08}}, "adiabatic_electron_affinity": {"eV": {"ωB97M-V": 3.73, "PBE0-D3(BJ)": 3.4, "r²SCAN-D4": 3.24, "B2GP-PLYP-D3(BJ)": 3.29, "CCSD(T)": 3.56}, "agreement": "They agree on its sign, and span 0.49 eV (13% of ωB97M-V's).", "of_which_eV": {"zero-point": 0.01, "spin–orbit": -0.09}}, "anion's_vertical_detachment_energy": {"eV": {"ωB97M-V": 3.84, "PBE0-D3(BJ)": 3.5, "r²SCAN-D4": 3.28, "B2GP-PLYP-D3(BJ)": 3.36, "CCSD(T)": 3.59}, "agreement": "They agree on its sign, and span 0.56 eV (15% of ωB97M-V's).", "of_which_eV": {"spin–orbit": -0.12}}, "the_ion's_relaxation_from_the_neutral's_structure_in_ωB97M-V_eV": -0.26, "the_extra_electron's_orbital_in_the_relaxed_anion_in_ωB97M-V": {"percent_on": {"W 5d": 67, "Br 4p": 31}, "rms_radius_Å": 1.8, "without_that_electron_it_is_a": "doublet"}}, "breaking": {"a_threshold_is": "The least energy that an electron has to bring, for two parts at rest in their lowest forms. An ion can appear later than that, since no barrier or rate of breaking is calculated, and attachment happens only at the molecule's resonances, which aren't calculated either. A negative threshold means that the step gives out energy. To break a bond into neutrals or an ion pair, an electron usually has to excite the molecule first, which can take several eV more than the energy given. Only the breaks that are listed were calculated, and another, such as one within a ligand or the loss of H2 or HX, may need less.", "breaks": [{"parts": [{"species": "WBr4", "name": "tungsten tetrabromide", "spins": {"WBr4": "triplet", "WBr4⁺": "doublet", "WBr4⁻": "quartet"}, "in_ωB97M-V_eV": {"adiabatic ionisation energy": 8.0, "adiabatic electron affinity": 2.47}}, {"species": "Br", "name": "bromine atom", "spins": {"Br": "doublet", "Br⁺": "triplet", "Br⁻": "singlet"}, "in_ωB97M-V_eV": {"adiabatic ionisation energy": 11.71, "adiabatic electron affinity": 3.23}}], "thresholds": [{"bond dissociation energy at 0 K": "WBr5 → WBr4 + Br", "eV": {"ωB97M-V": 1.81, "PBE0-D3(BJ)": 2.09, "r²SCAN-D4": 2.19, "B2GP-PLYP-D3(BJ)": 2.27, "CCSD(T)": 2.0}, "agreement": "They agree on its sign, and span 0.46 eV (25% of ωB97M-V's).", "of_which_eV": {"zero-point": -0.03, "spin–orbit": -0.06}}, {"dissociative ionisation": "e⁻ + WBr5 → WBr4⁺ + Br + 2 e⁻", "eV": {"ωB97M-V": 9.81, "PBE0-D3(BJ)": 9.87, "r²SCAN-D4": 9.86, "B2GP-PLYP-D3(BJ)": 9.87, "CCSD(T)": 9.81}, "agreement": "They agree on its sign, and span 0.06 eV (1% of ωB97M-V's).", "of_which_eV": {"zero-point": -0.02, "spin–orbit": -0.08}, "dissociation_energy_of_WBr5⁺_into_these_in_ωB97M-V_eV": 1.25}, {"dissociative ionisation": "e⁻ + WBr5 → WBr4 + Br⁺ + 2 e⁻", "eV": {"ωB97M-V": 13.52, "PBE0-D3(BJ)": 13.84, "r²SCAN-D4": 14.0, "B2GP-PLYP-D3(BJ)": 13.95, "CCSD(T)": 13.67}, "agreement": "They agree on its sign, and span 0.48 eV (4% of ωB97M-V's).", "of_which_eV": {"zero-point": -0.03, "spin–orbit": -0.12}, "dissociation_energy_of_WBr5⁺_into_these_in_ωB97M-V_eV": 4.96}, {"dissociative attachment": "e⁻ + WBr5 → WBr4⁻ + Br", "eV": {"ωB97M-V": -0.66, "PBE0-D3(BJ)": -0.18, "r²SCAN-D4": 0.1, "B2GP-PLYP-D3(BJ)": 0.1, "CCSD(T)": -0.4}, "agreement": "They disagree on its sign, and span 0.76 eV (115% of ωB97M-V's).", "of_which_eV": {"zero-point": -0.05, "spin–orbit": -0.05}, "dissociation_energy_of_WBr5⁻_into_these_in_ωB97M-V_eV": 3.06}, {"dissociative attachment": "e⁻ + WBr5 → WBr4 + Br⁻", "eV": {"ωB97M-V": -1.42, "PBE0-D3(BJ)": -1.17, "r²SCAN-D4": -1.14, "B2GP-PLYP-D3(BJ)": -0.96, "CCSD(T)": -1.26}, "agreement": "They agree on its sign, and span 0.46 eV (32% of ωB97M-V's).", "of_which_eV": {"zero-point": -0.03, "spin–orbit": 0.09}, "dissociation_energy_of_WBr5⁻_into_these_in_ωB97M-V_eV": 2.3}, {"ion pair": "e⁻ + WBr5 → WBr4⁺ + Br⁻ + e⁻", "eV": {"ωB97M-V": 6.58, "PBE0-D3(BJ)": 6.61, "r²SCAN-D4": 6.53, "B2GP-PLYP-D3(BJ)": 6.63, "CCSD(T)": 6.55}, "agreement": "They agree on its sign, and span 0.10 eV (2% of ωB97M-V's).", "of_which_eV": {"zero-point": -0.02, "spin–orbit": 0.08}}]}], "notes": ["In ωB97M-V the lowest dissociative ionisation here is e⁻ + WBr5 → WBr4⁺ + Br + 2 e⁻, at 9.81 eV. It's the lowest in the other methods too.", "In ωB97M-V the lowest dissociative attachment here is e⁻ + WBr5 → WBr4 + Br⁻, at -1.42 eV. It's the lowest in the other methods too."]}, "structures": [{"species": "WBr5", "spin": "doublet", "⟨S²⟩_in_ωB97M-V": 0.76, "in_ωB97X-D3(BJ)": {"parts": [{"part": "W", "count": 1, "Hirshfeld_charge_e": 0.39, "Hirshfeld_spin": 0.78}, {"part": "Br", "count": 1, "distances_Å": {"W–Br": 2.353}, "Hirshfeld_charge_e": 0.01, "Hirshfeld_spin": -0.01}, {"part": "Br", "count": 2, "distances_Å": {"W–Br": 2.437}, "Hirshfeld_charge_e": -0.14, "Hirshfeld_spin": 0.07}, {"part": "Br", "count": 2, "distances_Å": {"W–Br": 2.387}, "Hirshfeld_charge_e": -0.06, "Hirshfeld_spin": 0.04}], "angles_degrees": {"Br–W–Br": [88, 94, 119, 121, 173]}, "zero_point_energy_eV": 0.124, "harmonic_wavenumbers_cm⁻¹": "24 48 96 108 112 119 120 217 268 274 300 309", "atoms_Å": "W 0.000 0.000 0.000; Br -1.450 -1.824 0.328; Br -1.371 1.519 1.323; Br 1.562 -1.282 -1.362; Br -0.338 1.440 -1.874; Br 1.778 0.379 1.547"}}, {"species": "WBr5⁺", "spin": "singlet", "spins_relaxed": ["singlet", "triplet"], "starts_relaxed": {"by the learned potential": 40, "by DFT": 17}, "in_ωB97X-D3(BJ)": {"parts": [{"part": "W", "count": 1, "Hirshfeld_charge_e": 0.5}, {"part": "Br", "count": 3, "distances_Å": {"W–Br": 2.343}, "Hirshfeld_charge_e": 0.12}, {"part": "Br", "count": 2, "distances_Å": {"W–Br": 2.379}, "Hirshfeld_charge_e": 0.07}], "angles_degrees": {"Br–W–Br": [90, 120, 180]}, "zero_point_energy_eV": 0.131, "harmonic_wavenumbers_cm⁻¹": "25 26 102 102 131 137 138 229 290 305 317 317", "atoms_Å": "W 0.000 0.000 0.000; Br -1.410 -1.830 0.395; Br -1.424 1.384 1.310; Br 1.434 -1.384 -1.298; Br -0.373 1.372 -1.862; Br 1.776 0.459 1.460"}}, {"species": "WBr5⁻", "spin": "triplet", "⟨S²⟩_in_ωB97M-V": 2.01, "spins_relaxed": ["singlet", "triplet"], "electronic_energies_of_other_low_spins_over_this_one_eV": {"singlet": {"ωB97M-V": 0.34, "PBE0-D3(BJ)": 0.34, "r²SCAN-D4": 0.33, "B2GP-PLYP-D3(BJ)": 0.33, "note": "This is a mixture of spins (⟨S²⟩ is 1.00 in ωB97M-V), so the pure singlet's gap may differ much. It's probably about twice as large."}}, "starts_relaxed": {"by the learned potential": 40, "by DFT": 16}, "in_ωB97X-D3(BJ)": {"parts": [{"part": "W", "count": 1, "Hirshfeld_charge_e": 0.26, "Hirshfeld_spin": 1.59}, {"part": "Br", "count": 3, "distances_Å": {"W–Br": 2.42}, "Hirshfeld_charge_e": -0.19, "Hirshfeld_spin": 0.05}, {"part": "Br", "count": 2, "distances_Å": {"W–Br": 2.526}, "Hirshfeld_charge_e": -0.35, "Hirshfeld_spin": 0.12}], "angles_degrees": {"Br–W–Br": [90, 120, 180]}, "zero_point_energy_eV": 0.112, "harmonic_wavenumbers_cm⁻¹": "47 48 95 95 96 96 96 195 230 241 284 284", "atoms_Å": "W 0.000 0.000 0.000; Br -1.685 -1.733 0.120; Br -1.468 1.526 1.376; Br 1.468 -1.525 -1.378; Br -0.028 1.605 -1.810; Br 1.723 0.130 1.694"}}], "notes_on_the_results": {"doubts": ["ωB97M-V is 0.39 eV from CCSD(T) for the vertical ionisation energy, so the main value is unsure.", "CCSD(T) is unsure, since its triples move it by 0.66 eV for e⁻ + WBr5 → WBr4⁻ + Br."]}, "run_times": ["ωB97X-D3(BJ) relaxations of a neutral species, with its vibrations, and its single points in four functionals and with spin–orbit coupling, and its ions at that structure, its Hartree–Fock orbitals and its dipole in small fields, in PySCF, 2 runs (5 to 6 atoms): 2,890 to 2,956 s each on 8 vCPUs (AMD EPYC).", "CCSD(T) in a quadruple-zeta basis, in PySCF, 6 runs (6 atoms): 687 to 9,583 s each on 32 vCPUs (AMD EPYC, Intel Xeon).", "search over the ions' shapes, conformers and spins, with the learned potential OrbMol-v2, 2 runs (5 to 6 atoms): 20 to 30 s each on 4 vCPUs (AMD EPYC, Intel Xeon).", "ωB97X-D3(BJ) relaxations of a cation, with its vibrations, and its single points in four functionals and with spin–orbit coupling, in PySCF, 2 runs (5 to 6 atoms): 3,115 to 6,206 s each on 8 vCPUs (AMD EPYC, Intel Xeon).", "ωB97X-D3(BJ) relaxations of an anion, with its vibrations, and its single points in four functionals and with spin–orbit coupling, in PySCF, 2 runs (5 to 6 atoms): 6,142 to 7,624 s each on 8 vCPUs (AMD EPYC, Intel Xeon).", "CCSD(T) in a quadruple-zeta basis, in PySCF, 6 runs (5 atoms): 1,157 to 3,429 s each on 16 vCPUs (AMD EPYC, Intel Xeon).", "ωB97X-D3(BJ) relaxations of a neutral species, with its vibrations, and its single points in four functionals and with spin–orbit coupling, and its ions at that structure, its Hartree–Fock orbitals and its dipole in small fields, in PySCF (1 atoms): 18 s on 4 vCPUs (AMD EPYC).", "CCSD(T) in a quadruple-zeta basis, in PySCF, 3 runs (1 atoms): 13 to 16 s each on 4 vCPUs (AMD EPYC).", "ωB97X-D3(BJ) relaxations of a cation, with its vibrations, and its single points in four functionals and with spin–orbit coupling, in PySCF (1 atoms): 17 s on 4 vCPUs (AMD EPYC).", "ωB97X-D3(BJ) relaxations of an anion, with its vibrations, and its single points in four functionals and with spin–orbit coupling, in PySCF (1 atoms): 22 s on 4 vCPUs (AMD EPYC)."]}